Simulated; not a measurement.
{"formula": "Ga2O3", "crystal": "β-Ga2O3", "space_group": "C2/m", "property": "how much a point defect lowers the lattice thermal conductivity", "of": {"defect": "Ti on Ga's site", "site": "4i (0.3412, 0, 0.1853)", "charge": 1, "unpaired_electrons": 0, "guest's_distance_from_that_site_in_r²SCAN_Å": 0.06, "masses_amu": {"Ti": 47.9, "Ga": 69.7}, "1e20_per_cm3_as_percent_of_the_atoms": 0.11}, "series": ["Defects on Ga's site in β-Ga2O3, at a charge of +1, as scatterers of heat", "Ti on Ga's site in β-Ga2O3, at each charge, as a scatterer of heat", "Ti on Ga's site in different crystals, at a charge of +1, as a scatterer of heat"], "method": {"programs": "VASP 6.6.1 for the forces, phono3py 4.13 for three-phonon scattering and the Boltzmann equation, FourPhonon 1.3 for four-phonon scattering, and our own scripts for the sum over the three lowest branches, isotope scattering (by Tamura's formula), relaxations, force constants and T-matrix", "steps": ["The defect's spin and starting structure were taken from a separate search of ours in VASP, among several structures.", "It was relaxed in r²SCAN in supercells of 90 and 160 sites, and from r²SCAN's structure in HSE06 and in PBEsol in 90, each at that method's own lattice constants, in a uniform background charge. Its distances and stretching constants are given for the large supercell in r²SCAN, and for the small one in the other two.", "In each of those, force constants were calculated for the guest and its first neighbours, and for any far-moved or spin-bearing atoms and their neighbours, by moves of ±0.02 Å, with symmetry used for equivalent atoms. In r²SCAN's small supercell that was done for the nearest 16 atoms, out to about the second neighbours, and every method takes the outer ones' part from there. HSE06 and PBEsol take the change from the small supercell to the large one from r²SCAN. Further out, to about 9 Å, the change in the force constants comes from the defect's strain and the pure crystal's third-order constants.", "Each phonon's rate of scattering is the T-matrix's, which holds to all orders for one defect in an endless crystal (after Mingo and others, 2010). It's averaged over the defect's orientations, multiplied by the concentration, and added to the phonon's other rates. A rate that is given for a frequency is a weighted mean over the phonons within about 12% of it, each scaled to it as the fourth power (or within about 20% and as the square, for the pure crystal's). So near a sharp resonance it can be far from the rate at that very frequency. Mass and bonds interfere, so their separate parts don't add up to the whole. A resonance here is a frequency at which one scattering channel's phase shift rises through an odd multiple of π/2, where that channel scatters as strongly as it can. It may be sharp or very broad, and is counted only if the shift goes on by at least 0.1π before it falls back. The shifts are found with the crystal's spectrum smoothed over about 0.2% of its highest frequency, so a resonance that needs a sharper feature of that spectrum, such as a flat band's edge, isn't counted. In 200 tests on coarser grids of frequencies and wavevectors, 96% gave the same result within 3%. In the others the lowest resonance moved by up to 60%, or was found on only one grid.", "The pure crystal was relaxed in each method, at 0 K and with no thermal expansion. HSE06's was relaxed in r²SCAN with the hybrid's change in the forces and stress added, as found in a supercell of 90 atoms.", "Its harmonic force constants come from moving each atom by ±0.02 Å, in r²SCAN in a supercell of 160 atoms. HSE06's and PBEsol's are those, plus the method's own difference from r²SCAN in 90 atoms. Each supercell has one k-point, away from Γ, and a cutoff of 420 eV. The dipoles' long-range part has VASP's Born charges in PBEsol, and the electronic permittivity in r²SCAN from our DFT code. It's multiplied by 1.05 in HSE06 and 0.91 in PBEsol, as fitted to their distant force constants.", "Its third- and fourth-order constants were fitted to the forces in small, randomly shaken supercells, in r²SCAN and in PBEsol. HSE06 has no fit of its own. It takes r²SCAN's, with the third order multiplied by 0.99, the ratio of the two methods' cubic forces in one shaken supercell.", "The conductivity is the lattice's alone, with three-phonon, four-phonon and natural isotope scattering, and is a mean over directions unless one is named. Relaxation times were summed over a mesh of 2,990 wavevectors, except in the three lowest branches, which our own script summed over 6,000 distinct ones that crowd towards Γ. There the three- and four-phonon rates are interpolated, with the three-phonon ones near Γ calculated on meshes two and four times as fine. For longer waves than were calculated, both are taken to fall as the square of the frequency. What the full solution of the Boltzmann equation adds to the relaxation times' result was taken from a mesh of 126 wavevectors, and the tunnelling between branches was added."], "known_error": "This method missed our pass mark against measurements at 300 K. For 11 impurities that give few free carriers, r²SCAN's added thermal resistivity is typically off by a factor of 1.6, either way, where the mark was 1.5. The worst three are off by 2.5 to 3, and the conductivity itself typically by 22%. Of 21 pairs of their samples that differ clearly, 15 are in the right order. A twelfth impurity gave no result. No oxide is in that check. It's much worse for dopants that give free carriers. For five in Si, 3C-SiC and GaN, the measured added resistivity is typically four times r²SCAN's, and can be far more, probably because the carriers' own scattering is left out. So these values aren't those of a crystal with that many free carriers. The change in the force constants is cut off beyond the nearest atoms, in every method alike. Against r²SCAN's own forces for a frozen sound wave, on ten dopants, that put the bonds' part of the scattering off by about 10% in the middle of the acoustic band, and by a typical factor of 1.5 (2.7 at worst) at the lowest frequencies tested, either way. Against published calculations of 12 defects, r²SCAN's added resistivity is within 40% for nine. For three shallow dopants it's about two to four times smaller than theirs, which we haven't explained."}, "results": {"r²SCAN": {"mean_conductivity_at_300_K_without_free_carriers_W_per_m_K": {"pure": 19.0, "1e17 per cm³": 19.0, "1e18 per cm³": 19.0, "1e19 per cm³": 18.9, "1e20 per cm³": 18.2, "1e21 per cm³": 14.3}, "defects_per_cm3_that_lower_it_by": {"a tenth": 2.7e+20, "half": "over 1e21"}, "with_1e20_defects_per_cm3": {"fall_at_300_K_percent": 4.2, "added_thermal_resistivity_at_300_K_m_K_per_kW": 2.3, "conductivity_at_300_K_with_part_of_the_scattering_W_per_m_K": {"the change of mass alone": 18.8, "the change of the bonds alone": 18.2}, "other_conductivities_W_per_m_K": {"along a, at 300 K": {"pure": 14.1, "with_defects": 13.6}, "along b, at 300 K": {"pure": 24.5, "with_defects": 23.2}, "across a and b, at 300 K": {"pure": 18.6, "with_defects": 17.9}, "at 200 K": {"pure": 32.5, "with_defects": 30.2}, "at 400 K": {"pure": 13.6, "with_defects": 13.2}, "at 600 K": {"pure": 8.71, "with_defects": 8.55}, "with boundaries that limit free paths to 20 nm, at 300 K": {"pure": 6.17, "with_defects": 5.9}, "with boundaries that limit free paths to 100 nm, at 300 K": {"pure": 10.2, "with_defects": 9.67}, "with boundaries that limit free paths to 1000 nm, at 300 K": {"pure": 15.0, "with_defects": 14.3}}, "below_which_half_of_the_heat_is_carried_by_relaxation_times_at_300_K": {"frequency_THz": {"pure": 2.3}, "free_path_nm": {"pure": 79}}, "mean_scattering_rates_of_phonons_at_300_K_per_ns": {"1 THz": {"by_the_defects": 0.065, "by_their_mass_alone": 0.0077, "by_their_bonds_alone": 0.061, "in_the_pure_crystal": 16}, "1.5 THz": {"by_the_defects": 0.32, "by_their_mass_alone": 0.04, "by_their_bonds_alone": 0.31, "in_the_pure_crystal": 36}, "2 THz": {"by_the_defects": 1.3, "by_their_mass_alone": 0.15, "by_their_bonds_alone": 1.4, "in_the_pure_crystal": 63}, "3 THz": {"by_the_defects": 6.6, "by_their_mass_alone": 0.68, "by_their_bonds_alone": 10, "in_the_pure_crystal": 130}, "4 THz": {"by_the_defects": 28, "by_their_mass_alone": 4.9, "by_their_bonds_alone": 39, "in_the_pure_crystal": 210}, "6 THz": {"by_the_defects": 28, "by_their_mass_alone": 12, "by_their_bonds_alone": 26, "in_the_pure_crystal": 320}}}, "lowest_resonance": "none up to 7.8 THz, below which over 90% of the pure crystal's heat is carried", "the_guest's_neighbours": [{"to": "2 O", "distance_Å": 1.89, "stretching_constant_eV_per_Å2": 10.3}, {"to": "1 O", "distance_Å": 1.93, "stretching_constant_eV_per_Å2": 7.3}, {"to": "1 O", "distance_Å": 2.02, "stretching_constant_eV_per_Å2": 3.8}, {"to": "2 O", "distance_Å": 2.1, "stretching_constant_eV_per_Å2": 1.2}], "Ga's_neighbours_in_the_pure_crystal": [{"to": "3 O", "distance_Å": 1.95, "stretching_constant_eV_per_Å2": 6.1}, {"to": "1 O", "distance_Å": 2.01, "stretching_constant_eV_per_Å2": 3.3}, {"to": "2 O", "distance_Å": 2.08, "stretching_constant_eV_per_Å2": 1.2}], "principal_stiffnesses_against_moving_that_atom_alone_eV_per_Å2": {"Ti": [19.1, 22.5, 26.0], "Ga in the pure crystal": [13.7, 18.4, 19.8]}}, "HSE06": {"mean_conductivity_at_300_K_without_free_carriers_W_per_m_K": {"pure": 16.4, "1e17 per cm³": 16.4, "1e18 per cm³": 16.4, "1e19 per cm³": 16.4, "1e20 per cm³": 15.8, "1e21 per cm³": 12.6}, "defects_per_cm3_that_lower_it_by": {"a tenth": 3e+20, "half": "over 1e21"}, "with_1e20_defects_per_cm3": {"fall_at_300_K_percent": 3.9, "added_thermal_resistivity_at_300_K_m_K_per_kW": 2.4, "conductivity_at_300_K_with_part_of_the_scattering_W_per_m_K": {"the change of mass alone": 16.3, "the change of the bonds alone": 15.8}, "other_conductivities_W_per_m_K": {"along a, at 300 K": {"pure": 12.1, "with_defects": 11.8}, "along b, at 300 K": {"pure": 20.9, "with_defects": 19.9}, "across a and b, at 300 K": {"pure": 16.3, "with_defects": 15.7}, "at 200 K": {"pure": 27.7, "with_defects": 25.9}, "at 400 K": {"pure": 11.8, "with_defects": 11.5}, "at 600 K": {"pure": 7.61, "with_defects": 7.49}, "with boundaries that limit free paths to 20 nm, at 300 K": {"pure": 5.65, "with_defects": 5.42}, "with boundaries that limit free paths to 100 nm, at 300 K": {"pure": 9.04, "with_defects": 8.61}, "with boundaries that limit free paths to 1000 nm, at 300 K": {"pure": 13.1, "with_defects": 12.5}}, "below_which_half_of_the_heat_is_carried_by_relaxation_times_at_300_K": {"frequency_THz": {"pure": 2.2}, "free_path_nm": {"pure": 74}}, "mean_scattering_rates_of_phonons_at_300_K_per_ns": {"1 THz": {"by_the_defects": 0.066, "by_their_mass_alone": 0.0076, "by_their_bonds_alone": 0.061, "in_the_pure_crystal": 21}, "1.5 THz": {"by_the_defects": 0.34, "by_their_mass_alone": 0.04, "by_their_bonds_alone": 0.32, "in_the_pure_crystal": 47}, "2 THz": {"by_the_defects": 1.6, "by_their_mass_alone": 0.15, "by_their_bonds_alone": 1.6, "in_the_pure_crystal": 82}, "3 THz": {"by_the_defects": 7.5, "by_their_mass_alone": 0.73, "by_their_bonds_alone": 11, "in_the_pure_crystal": 160}, "4 THz": {"by_the_defects": 33, "by_their_mass_alone": 5.5, "by_their_bonds_alone": 45, "in_the_pure_crystal": 280}, "6 THz": {"by_the_defects": 30, "by_their_mass_alone": 13, "by_their_bonds_alone": 26, "in_the_pure_crystal": 380}}}, "lowest_resonance": "none up to 7.9 THz, below which over 90% of the pure crystal's heat is carried", "the_guest's_neighbours": [{"to": "2 O", "distance_Å": 1.87, "stretching_constant_eV_per_Å2": 10.1}, {"to": "1 O", "distance_Å": 1.92, "stretching_constant_eV_per_Å2": 6.6}, {"to": "1 O", "distance_Å": 2.01, "stretching_constant_eV_per_Å2": 3.6}, {"to": "2 O", "distance_Å": 2.1, "stretching_constant_eV_per_Å2": 0.7}], "Ga's_neighbours_in_the_pure_crystal": [{"to": "2 O", "distance_Å": 1.94, "stretching_constant_eV_per_Å2": 5.8}, {"to": "1 O", "distance_Å": 1.94, "stretching_constant_eV_per_Å2": 5.4}, {"to": "1 O", "distance_Å": 2.01, "stretching_constant_eV_per_Å2": 3.1}, {"to": "2 O", "distance_Å": 2.08, "stretching_constant_eV_per_Å2": 0.8}], "principal_stiffnesses_against_moving_that_atom_alone_eV_per_Å2": {"Ti": [19.4, 22.3, 26.1], "Ga in the pure crystal": [13.3, 17.4, 19.4]}}, "PBEsol": {"mean_conductivity_at_300_K_without_free_carriers_W_per_m_K": {"pure": 17.2, "1e17 per cm³": 17.2, "1e18 per cm³": 17.2, "1e19 per cm³": 17.1, "1e20 per cm³": 16.5, "1e21 per cm³": 12.9}, "defects_per_cm3_that_lower_it_by": {"a tenth": 2.7e+20, "half": "over 1e21"}, "with_1e20_defects_per_cm3": {"fall_at_300_K_percent": 4.3, "added_thermal_resistivity_at_300_K_m_K_per_kW": 2.6, "conductivity_at_300_K_with_part_of_the_scattering_W_per_m_K": {"the change of mass alone": 17.0, "the change of the bonds alone": 16.4}, "other_conductivities_W_per_m_K": {"along a, at 300 K": {"pure": 12.5, "with_defects": 12.1}, "along b, at 300 K": {"pure": 22.4, "with_defects": 21.2}, "across a and b, at 300 K": {"pure": 16.8, "with_defects": 16.1}, "at 200 K": {"pure": 29.1, "with_defects": 27.0}, "at 400 K": {"pure": 12.3, "with_defects": 12.0}, "at 600 K": {"pure": 7.93, "with_defects": 7.78}, "with boundaries that limit free paths to 20 nm, at 300 K": {"pure": 5.83, "with_defects": 5.57}, "with boundaries that limit free paths to 100 nm, at 300 K": {"pure": 9.48, "with_defects": 8.99}, "with boundaries that limit free paths to 1000 nm, at 300 K": {"pure": 13.8, "with_defects": 13.1}}, "below_which_half_of_the_heat_is_carried_by_relaxation_times_at_300_K": {"frequency_THz": {"pure": 2.2}, "free_path_nm": {"pure": 72}}, "mean_scattering_rates_of_phonons_at_300_K_per_ns": {"1 THz": {"by_the_defects": 0.08, "by_their_mass_alone": 0.0089, "by_their_bonds_alone": 0.076, "in_the_pure_crystal": 18}, "1.5 THz": {"by_the_defects": 0.39, "by_their_mass_alone": 0.047, "by_their_bonds_alone": 0.39, "in_the_pure_crystal": 40}, "2 THz": {"by_the_defects": 1.8, "by_their_mass_alone": 0.18, "by_their_bonds_alone": 2.0, "in_the_pure_crystal": 70}, "3 THz": {"by_the_defects": 10, "by_their_mass_alone": 0.73, "by_their_bonds_alone": 18, "in_the_pure_crystal": 140}, "4 THz": {"by_the_defects": 29, "by_their_mass_alone": 5.7, "by_their_bonds_alone": 39, "in_the_pure_crystal": 230}, "6 THz": {"by_the_defects": 32, "by_their_mass_alone": 9.9, "by_their_bonds_alone": 28, "in_the_pure_crystal": 350}}}, "lowest_resonance": "none up to 7.5 THz, below which over 90% of the pure crystal's heat is carried", "the_guest's_neighbours": [{"to": "2 O", "distance_Å": 1.88, "stretching_constant_eV_per_Å2": 10.2}, {"to": "1 O", "distance_Å": 1.92, "stretching_constant_eV_per_Å2": 7.1}, {"to": "1 O", "distance_Å": 2.02, "stretching_constant_eV_per_Å2": 3.6}, {"to": "2 O", "distance_Å": 2.1, "stretching_constant_eV_per_Å2": 1.0}], "Ga's_neighbours_in_the_pure_crystal": [{"to": "3 O", "distance_Å": 1.95, "stretching_constant_eV_per_Å2": 5.7}, {"to": "1 O", "distance_Å": 2.02, "stretching_constant_eV_per_Å2": 3.2}, {"to": "2 O", "distance_Å": 2.08, "stretching_constant_eV_per_Å2": 1.2}], "principal_stiffnesses_against_moving_that_atom_alone_eV_per_Å2": {"Ti": [18.0, 20.8, 24.7], "Ga in the pure crystal": [12.6, 16.7, 18.4]}}}, "agreement": "At 300 K, 1e20 of these defects per cm³ lower the mean conductivity by 4.2% in r²SCAN, 3.9% in HSE06 and 4.3% in PBEsol. So the methods agree closely on the added resistivity, whose largest value is 1.13 times the smallest. Beside that of the Ga that it replaces, the guest's mean stiffness is 30% higher in r²SCAN, 36% higher in HSE06 and 33% higher in PBEsol. In every method the change of the bonds alone scatters more than that of mass. None of them has a resonance in the range that was searched.", "structure": {"host": {"cell_in_Å": {"r²SCAN": {"a": 12.276, "b": 3.047, "c": 5.822, "β": 103.8}, "HSE06": {"a": 12.285, "b": 3.042, "c": 5.807, "β": 103.736}, "PBEsol": {"a": 12.273, "b": 3.049, "c": 5.811, "β": 103.733}}, "sites_in_r²SCAN": [["Ga", "4i", 0.0907, 0.0, 0.295], ["Ga", "4i", 0.3412, 0.0, 0.1853], ["O", "4i", 0.1647, 0.0, 0.6094], ["O", "4i", 0.1733, 0.0, 0.0629], ["O", "4i", 0.4963, 0.0, 0.7561]], "starting_structure": "a measured one from the Crystallography Open Database"}, "the_guest's_place_in_r²SCAN_as_fractions_of_the_cell": [0.343, 0.0, 0.196], "nearby_atoms_in_r²SCAN_in_Å_from_the_guest_with_x_along_a_and_y_in_the_plane_of_a_and_b": [["Ti", 0.0, 0.0, 0.0], ["O", -0.32, -1.49, 1.11], ["O", -0.32, 1.49, 1.11], ["O", 1.91, 0.0, 0.27], ["O", -1.89, 0.0, -0.72], ["O", 0.17, -1.5, -1.46], ["O", 0.17, 1.5, -1.46], ["Ga", 0.0, 3.08, -0.09], ["Ga", 0.0, -3.08, -0.09], ["Ga", -1.74, -1.53, -2.17], ["Ga", -1.74, 1.53, -2.17], ["Ga", 0.12, -1.53, 2.94], ["Ga", 0.12, 1.53, 2.94], ["Ga", -3.28, 0.0, 0.57], ["O", 1.11, 0.0, 3.15], ["Ga", 2.94, -1.54, 0.56], ["Ga", 2.94, 1.54, 0.56]]}, "notes": {"on all the methods": ["These values are for this defect alone, spread at random, with no clusters or precipitates. The higher concentrations may be far more than the crystal can dissolve.", "A charged defect comes with free carriers or with other defects that balance its charge, and their own scattering is left out, as is any heat that carriers conduct. For a shallow dopant, the free carriers can scatter more than the dopant does.", "The charge's pull on the ions is included only within the supercell. In 16 tests in r²SCAN, carrying it on to 11 Å by Coulomb's law typically raised the added resistivity by about 10% (from −4 to +21%), so it's probably a little low here, unless other charges screen that pull. The rates at the lowest frequencies typically rose by half, and at most nearly threefold, while some others fell. In 56 more tests it moved the lowest resonance by over 10% in about a tenth, and at most by a factor of two.", "Spin–orbit coupling is left out.", "In r²SCAN, the added resistivity at 1e20 per cm³ changes by 3.1% without the finest mesh of wavevectors, by relaxation times, and by 16% if the second neighbours' own force constants come from the strain alone. So the change in the bonds reaches far, and some of it probably lies beyond the atoms that were moved.", "One of the pure crystal's shear moduli can be found from its long waves in two ways, which elasticity requires to agree. As speeds of sound, they differ by 8% in r²SCAN, probably from errors in the supercell's most distant force constants. ", "The pure crystal's own force constants and scattering rates were calculated once beforehand, in 1,291 core-hours, which the runs below leave out.", "VASP prints its BRMIX warning once in a charged cell's first, rough run, since that starts from neutral atoms' density. That one is harmless."]}, "run_times": ["r²SCAN relaxation in VASP (90 atoms): 1,197 s on 16 vCPUs (AMD EPYC).", "r²SCAN force constants in VASP, 5 runs (90 atoms): 1,422 to 2,655 s each on 16 vCPUs (AMD EPYC, Intel Xeon).", "the change in the force constants, and the supercell's stability, 4 runs: 2 s each on 4 vCPUs (AMD EPYC, Intel Xeon).", "r²SCAN relaxation in VASP (160 atoms): 3,767 s on 32 vCPUs (AMD EPYC).", "r²SCAN force constants in VASP, 5 runs (160 atoms): 1,550 to 3,315 s each on 32 vCPUs (AMD EPYC, Intel Xeon).", "the T-matrix, and the Boltzmann equation in phono3py, 3 runs: 108 to 352 s each on 16 vCPUs (AMD EPYC, Intel Xeon).", "the scattering's phase shifts, for any resonances, 3 runs: 49 to 78 s each on 16 vCPUs (AMD EPYC).", "HSE06 relaxation in VASP (90 atoms): 1,407 s on 32 vCPUs (AMD EPYC).", "HSE06 force constants in VASP, 5 runs (90 atoms): 2,208 to 3,552 s each on 32 vCPUs (AMD EPYC, Intel Xeon).", "PBEsol relaxation in VASP (90 atoms): 378 s on 16 vCPUs (Intel Xeon).", "PBEsol force constants in VASP (90 atoms): 2,477 s on 16 vCPUs (Intel Xeon)."]}